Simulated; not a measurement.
{"formula": "VNICl3", "space_group": "P-1", "property": "refractive index and optical absorption", "method": {"name": "r²SCAN+U+rVV10 by independent particles, moved to HSE06's gap, without excitons, local fields, phonons or spin–orbit coupling", "program": "dft", "known_error": "In our tests on 54 crystals with direct gaps over 1.2 eV, it missed the refractive index measured below the gap by 3% on average, while Abbe numbers were about a quarter too high, and absorption near the edge was often only half the measured."}, "notes": ["Local fields would lower the index and the absorption most for light polarised perpendicular to its chains. If p, d or f levels of I form a band edge, spin–orbit coupling mixes them, which can brighten a weak or forbidden transition, though not one that parity forbids, and can shrink the spread between polarisations.", "The onsets share the error of HSE06's gap. We have no test on such crystals, and in our tests on other compounds of early transition metals HSE06 was usually wider than the measured gap, mostly an edge of absorption, by 0.4 to 1.0 eV.", "Coordinates of k are in the reciprocal axes of the conventional cell.", "The remaining notes are on the crystal's structure and ground state.", "In our tests on five chlorides and bromides, the gap in r²SCAN with a U was up to 1.5 eV too narrow."], "caution": "Some of these results are doubtful; see the notes after them.", "values": {"refractive_index_at_long_wavelengths": 2.24, "electronic_permittivity": 5.03, "refractive_index_at_589_nm": 2.47, "refractive_index_at_589_nm_by_polarisation": {"at 17° from a": 2.13, "at 43° from c": 2.22, "at 11° from b": 2.98}, "birefringence_at_long_wavelengths": 0.67, "birefringence_at_589_nm": 0.846, "abbe_number": null, "onset_of_direct_absorption_at_1_per_μm_eV": 2.43, "onset_above_band_gap_eV": 0.06, "onset_of_direct_absorption_at_10_per_μm_eV": 2.65, "direct_absorption_at_589_nm_per_μm": 0, "efficiency_of_an_ideal_solar_cell_0.5_μm_thick_by_direct_absorption_percent": 11.9}, "structure": {"cell": {"a": 5.899, "b": 7.602, "c": 8.253, "alpha": 61.32, "beta": 86.58, "gamma": 73.02}, "sites": [["V", "2i", 0.2421, 0.0322, 0.3502], ["N", "2i", 0.1937, 0.9155, 0.2416], ["I", "2i", 0.2071, 0.6922, 0.1813], ["Cl", "2i", 0.1521, 0.7695, 0.6412], ["Cl", "2i", 0.2829, 0.3297, 0.1091], ["Cl", "2i", 0.3629, 0.1565, 0.5751]], "relaxed_in": "r²SCAN+U+rVV10 (U = 1 eV on V)", "starting_structure": "a measured one from the Crystallography Open Database"}, "ground_state": {"method": "r²SCAN+U+rVV10", "program": "dft", "energy_above_hull_meV_per_atom": 368, "magnetic_order": "none"}, "notes_on_the_results": {"notes": ["Every transition is moved up by 0.92 eV, which makes the least direct gap 2.42 eV, as in HSE06. The band gap in HSE06 is 2.37 eV, and without phonons nothing is absorbed between the two.", "The transition across r²SCAN+U+rVV10's least direct gap, at a point near k = (0.22, 0.55, 0.14), is weak: its Kane energy 2|p|²/m is 0.04 eV, as a mean over polarisations. No transition at that point up to 3.0 eV higher has a mean Kane energy of 1 eV.", "Some polarisation reaches 1 per μm at 2.42 eV, and at 2.53 eV all of them do, a spread of 0.11 eV. The first polarisation lies nearly perpendicular to the ac plane and the last at 18° from a, 88° apart.", "Up to 9 eV, the mean ε₂, smoothed by 0.1 eV, has 5 peaks, of which the lowest in energy and the most prominent are 2.0 at 2.7 eV, 7.8 at 3.8 eV, 4.4 at 5.8 eV and 2.6 at 8.6 eV.", "The mean index rises by 0.3311 from 656 to 486 nm, for an Abbe number of 4.4, which doesn't count, since the crystal absorbs at or near those wavelengths.", "Sunlight (AM1.5G) offers 7.9 mA/cm² above the band gap of 2.37 eV, of which a film 500 nm thick on a mirror, with no reflection at its front, absorbs 6.3. With only the radiative loss of a perfect absorber with that gap, a film's efficiency would be 11.9%.", "Spin–orbit coupling, which is left out, narrows the band gap by 0.08 eV, and may move the onsets by as much."]}, "run_times": {"this_property": ["HSE06 single point with band energies (12 atoms, 60 k-points, bands at 11 k-points): 37 s on 32 vCPUs (Intel Xeon).", "r²SCAN+U+rVV10 single point with independent-particle optics (12 atoms, 144 k-points, 72-point k-mesh for the optics, 123 bands, k·p interpolation between the k-points): 90 s on 16 vCPUs (Intel Xeon).", "r²SCAN+U+rVV10 single point with independent-particle optics (12 atoms, 144 k-points, 1 k-point for the optics, 32 empty bands): 23 s on 16 vCPUs (AMD EPYC).", "Together these used 50 vCPU-minutes."]}}